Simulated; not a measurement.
{"formula": "Ba2Te3", "space_group": "I4_1/amd", "property": "Bader charges", "method": {"name": "r²SCAN+rVV10, with Bader's analysis of the density", "program": "our DFT code", "known_error": "In our tests on over 100 crystals, our DFT code's and VASP's mean charges of an element differed by 0.01 e in the median, and by about 0.3 e at most, in perchlorates, where our DFT code's match a calculation with all the electrons."}, "notes": ["Sites are numbered by element in the order of the structure's list, and are given only where an element's atoms differ by 0.05 e or more.", "A Bader charge is not an oxidation state: in a salt it's usually smaller, and in an alloy it also counts how the atoms share the space.", "Our own script averages the atoms' charges, and gives any maximum of the density on a bond between two like atoms of a non-metal or metalloid to those atoms.", "Electrons between the atoms, as in an electride, count as an atom's unless the density has a maximum there.", "The values leave out spin–orbit coupling."], "caution": "The crystal's structure or ground state is in some doubt; see the notes after the results.", "values": {"mean_charges_e": {"Ba": 1.38, "Te": -0.92}, "charges_of_unlike_sites_e": {"Te1": -1.21, "Te2": -0.77}, "mean_basin_volumes_Å3": {"Ba": 28.0, "Te": 43.5}}, "structure": {"origin_choice": 2, "cell": {"a": 6.44, "c": 17.974}, "sites": [["Ba", "8e", 0, 0.25, 0.0721], ["Te", "4a", 0, 0.75, 0.125], ["Te", "8d", 0, 0, 0.5]], "relaxed_in": "r²SCAN+rVV10", "starting_structure": "a calculated one from the Alexandria database"}, "ground_state": {"method": "r²SCAN+rVV10", "program": "our DFT code", "energy_above_hull_meV_per_atom": 78, "magnetic_order": "none"}, "notes_on_the_results": {"notes": ["The remaining notes are on the crystal's structure and ground state.", "Another structure of this formula, one from Alexandria in space group P-1, lies 5 meV per atom below the crystal."]}, "run_times": {"this_property": ["Our DFT code, r²SCAN+rVV10 single point with Bader charges (10 atoms, 243 k-points): 49 s on 4 vCPUs (Intel Xeon)."]}}